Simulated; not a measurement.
{"formula": "KPuSnF6", "space_group": "P3", "property": "relaxed structure and formation energy", "method": {"name": "r²SCAN+U (U = 1 eV on Pu)", "program": "dft", "known_error": "On 18 oxides and halides of Np and Pu in our tests, each left out of the fit of its elements' energies, it missed measured formation enthalpies by 0.04 eV per atom on average, but, partly against estimated enthalpies, it put some halides 0.05 to 0.27 too low."}, "notes": ["A learned potential took the relaxation's first steps, and DFT finished it. No distortion of lower symmetry was looked for, except any that an order of spins or orbitals brings, so the crystal may be unstable against one.", "The values with spin–orbit coupling rest on a further run, with no atom moved and the spins started along c. All the others leave it out.", "The hull is built from a list of measured and predicted phases of these elements, in the same method. Most of those were relaxed by a learned potential and then loosely by DFT, which in a few left the potential's cell as it was.", "The energies of the metals with a U, and of O₂, F₂ and Cl₂, each have a shift that is fitted to measured formation enthalpies.", "The density takes Pu's mass number as 244.", "A label such as F1 counts that element's sites, in the structure's order.", "The formation energy is relative to bcc K, Pu's fitted energy, grey Sn and F₂'s fitted energy.", "Our list of phases has no other structure of this formula, so none was compared.", "The moments on plutonium are the spins alone, without the orbital moment, which opposes the spin and is usually as large or larger. The real moments on plutonium, and their order, may be quite different, or they may vanish. With five 5f electrons plutonium's real moment is about 1 μB at most, and with six it is zero, so a larger spin here doesn't mean a larger real moment.", "Plutonium has no stable isotope, so this crystal is radioactive.", "Its gap is called direct or indirect in the zone of the magnetic cell, which is twice as large as the crystal's primitive cell and folds its bands.", "The formation energy isn't corrected for spin–orbit coupling.", "In our tests on NpO₂ and PuO₂, the gap in r²SCAN+U was 0.9 to 1.4 eV too narrow (against the measured gaps in McCleskey et al., J. Appl. Phys. 113, 013515, 2013).", "r²SCAN+U can choose the wrong magnetic order, or give one to a crystal that really has none."], "caution": "Some of these results are doubtful; see the notes after them.", "structure": {"cell": {"a": 6.512, "c": 3.78}, "sites": [["K", "1a", 0, 0, 0], ["Pu", "1b", "1/3", "2/3", 0.4292], ["Sn", "1c", "2/3", "1/3", 0.7878], ["F", "3d", 0.1041, 0.6764, 0.9202], ["F", "3d", 0.3729, 0.0666, 0.4512]], "relaxed_in": "r²SCAN+U (U = 1 eV on Pu)", "before_relaxation": {"source": "a calculated one from the Alexandria database", "space_group": "P3", "cell": {"a": 6.578, "c": 3.801}, "sites": [["K", "1a", 0, 0, 0], ["Pu", "1b", "1/3", "2/3", 0.4323], ["Sn", "1c", "2/3", "1/3", 0.8027], ["F", "3d", 0.1, 0.6722, 0.9272], ["F", "3d", 0.371, 0.06, 0.4501]]}}, "values": {"formation_energy_eV_per_atom": -3.331, "energy_above_hull_meV_per_atom": 62, "band_gap_eV": 1.64, "gap_is_direct": false, "least_direct_gap_eV": 1.65, "density_g_per_cm3": 6.17, "volume_Å3_per_atom": 15.43, "magnetic_order": "antiferromagnetic", "kind_of_order_is_decided_in_this_method": true, "net_moment_μB_per_formula_unit": 0.0, "band_gap_with_spin_orbit_eV": 1.78, "dimensions_of_bonding": 3, "is_polar": true, "nearest_neighbours_Å": {"Sn–F": 2.23, "Pu–F": 2.4, "K–F": 2.53}, "neighbours": {"K": "9 F (3 at 2.53, 3 at 2.82 and 3 at 3.06 Å)", "Pu": "9 F (3 at 2.40, 3 at 2.46 and 3 at 2.49 Å)", "Sn": "6 F (3 at 2.23 and 3 at 2.64 Å) [3 more F at 3.11 Å]", "F1": "2 Pu at 2.40 and 2.46 Å, 1 K at 2.53 Å and 1 Sn at 2.64 Å", "F2": "1 Sn at 2.23 Å, 1 Pu at 2.49 Å and 2 K at 2.82 and 3.06 Å"}, "shortest_distances_of_other_pairs_Å": {"K–K": 3.78, "Pu–Pu": 3.78, "Sn–Sn": 3.78, "K–Sn": 3.84, "Pu–Sn": 4.0}, "lowest_mixture_of_other_formulas": [{"formula": "KSnF3", "space_group": "P-1", "share_of_atoms": 0.556, "formation_energy_eV_per_atom": -2.724, "structure_is_from": "the Materials Project"}, {"formula": "PuF3", "space_group": "P6_3cm", "share_of_atoms": 0.444, "formation_energy_eV_per_atom": -4.229, "structure_is_by_analogy": true}], "energy_above_that_mixture_meV_per_atom": 62}, "notes_on_the_results": {"notes": ["Through its 9 F, Pu shares faces with 2 Pu, edges with 3 Sn, and corners with 3 Sn. Through its 6 F, Sn shares edges with 3 Pu, and corners with 3 Pu. That count leaves out K.", "Occupations of the f shells' natural orbitals, out of 1 for each spin, with U = 1 eV on Pu: Pu, majority 1.00, 0.99 × 4, 0.04 × 2 and minority 0.03 × 2, 0.02 × 4, 0.01. These 5f orbitals are found without spin–orbit coupling, which would mix them, so the real states are combinations of them.", "The electrons with a U may settle in several states, and this is the lowest that a search found in this cell."]}, "run_times": {"relaxation_and_ground_state": ["The learned potential PET-OMat, first guess at the structure, which DFT may not use (9 atoms): 7 s on 4 vCPUs (AMD EPYC).", "r²SCAN+U single point, 11 runs (spin-polarised): from 23 s (18 atoms, 24 k-points, light settings) to 3.6 min (9 atoms, 288 k-points) on 4 vCPUs (Intel Xeon), summing to 11 min.", "r²SCAN+U single point (18 atoms, 144 k-points, spin-polarised): 2.1 min on 16 vCPUs (Intel Xeon).", "r²SCAN+U search for the lowest filling of the orbitals, 2 runs (spin-polarised, light settings): 48 s (18 atoms, 12 k-points) and 92 s (9 atoms, 24 k-points) on 4 vCPUs (Intel Xeon).", "r²SCAN+U relaxation (9 atoms, 72 k-points, spin-polarised, 9 steps): 3.9 min on 4 vCPUs (Intel Xeon).", "r²SCAN+U single point with band energies, 3 runs (18 atoms, spin-polarised): from 42 s (3×3×3 k-mesh, bands at 12 k-points) to 2.8 min (144 k-points, bands at 155 k-points) on 16 vCPUs (Intel Xeon), summing to 5.5 min.", "r²SCAN+U+SOC single point with band energies, 2 runs (18 atoms, 3×3×3 k-mesh): 16 min (bands at 12 k-points) and 56 min (with a search for the band edges over many further k-points) on 16 vCPUs (Intel Xeon).", "Together these used 23 vCPU-hours."]}}